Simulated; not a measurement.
{"formula": "RbEuBr3", "space_group": "I4/mcm", "property": "orbital make-up of the electronic states", "method": {"name": "r²SCAN+rVV10, with Löwdin's projections of the states", "program": "our DFT code", "known_error": "In our tests on 61 crystals, our DFT code and VASP agreed within 0.05 eV on a centre and 1 point on a share nine times in ten, but another choice of orbitals often changes a share by 10 to 60% of itself, and typically moves a centre by 0.1 eV, or by 0.3 for an early metal's d and 0.7 for a metal's p."}, "notes": ["Our DFT code projects the states on free atoms' orbitals, made orthogonal by Löwdin's method, and our own script averages over energy, so counts and shares are approximate.", "A shell's centre is the mean energy of the middle 80% of its filled states, over all its element's atoms, and its marks are the means around their 10% and 90% points. Its count includes its share of the bonds, so a formally empty shell has one too.", "Energies are from the valence-band top, and states are counted down to −12 eV, or −17 for Rb 4p, Eu 5d and Br 4p. A shell may have gaps between its marks, so its centre is a mean and needn't be a level. Weight in a distant band can pull a mark far out, and the centre too.", "The shares of the highest filled and the lowest empty state are means over any states that are degenerate with them. Those within 0.3 eV can differ, since a flatter band nearby can outweigh that state.", "The d shell of Eu is wide enough to take in part of the neighbours' states, so its weight in the filled states can be too high.", "These states are calculated without spin–orbit coupling, which would split Br 4p, Eu 4f and Rb 4p.", "The remaining notes are on the crystal's structure and ground state.", "r²SCAN can make the volume of a compound of divalent Eu 5% too small.", "r²SCAN puts europium's filled 4f states too high, so the real gap may be much wider than r²SCAN's.", "r²SCAN+rVV10 can choose the wrong magnetic order, or give one to a crystal that really has none."], "caution": "Some of these results are doubtful; see the notes after them.", "structure": {"cell": {"a": 7.978, "c": 11.872}, "sites": [["Rb", "4b", 0, 0.5, 0.25], ["Eu", "4c", 0, 0, 0], ["Br", "4a", 0, 0, 0.25], ["Br", "8h", 0.1701, 0.6701, 0]], "relaxed_in": "r²SCAN+rVV10", "starting_structure": "a calculated one, made by putting other elements into a structure from the Materials Project or the Crystallography Open Database and relaxing it with the learned potential PET-OMat"}, "values": {"filled_shells": {"Rb 4p": {"electrons_per_atom": 6.0, "centre_eV": -13.0, "lower_mark_eV": -13.0, "upper_mark_eV": -12.9}, "Eu 5d": {"electrons_per_atom": 1.3, "centre_eV": null, "lower_mark_eV": null, "upper_mark_eV": -4.4}, "Eu 4f": {"electrons_per_atom": 7.0, "centre_eV": -0.11, "lower_mark_eV": -0.2, "upper_mark_eV": -0.1}, "Br 4p": {"electrons_per_atom": 5.5, "centre_eV": -4.69, "lower_mark_eV": -5.4, "upper_mark_eV": -4.0}}, "shares_within_0.3_eV_of_the_valence_band_top_percent": {"Eu 4f": 99, "Br 4p": 1}, "shares_within_0.3_eV_of_the_conduction_band_bottom_percent": {"Br 4p": 2, "Eu 5d": 1, "the rest": 97}, "shares_of_the_highest_filled_state_percent": {"Eu 4f": 97, "Br 4p": 3}, "shares_of_the_lowest_empty_state_percent": {"the rest": 100}, "other_spins_edge_below_the_valence_band_top_eV": 3.8, "other_spins_edge_above_the_conduction_band_bottom_eV": 0.1, "top_and_bottom_have_opposite_spins": false}, "ground_state": {"method": "r²SCAN+rVV10", "program": "our DFT code", "energy_above_hull_meV_per_atom": 51, "magnetic_order": "ferromagnetic", "kind_of_order_is_decided_in_this_method": false}, "notes_on_the_results": {"notes": ["Part of Eu 5d lies far down, among the s bands, which pull its lower mark down to −16.8 eV, and can pull its centre too, which comes out at −7.00 eV, so neither is given as a value.", "The highest energy at which Rb 4p holds most of the states is −12.89 eV, and the next band begins 6.75 eV above that.", "The rest of the states lies in shells that aren't named, such as most elements' outer s, or in no orbital, as between the atoms. At the conduction-band bottom it is so large that the named shells are a poor description. Most metals' empty p shells aren't projected on, so their neighbours' counts and shares take in part of that weight.", "The remaining notes are on the crystal's structure and ground state.", "Another structure of this formula, one built by analogy with a form of RbCaBr₃, in space group Pnma, lies 20 meV per atom below the crystal.", "The magnetic order is undecided, since the lowest states are too close to rank with confidence.", "The gap depends on the order: in r²SCAN+rVV10 and on the same k-points, another state, with opposed spins and no net moment, has a gap that is 0.06 eV wider."]}, "run_times": {"this_property": ["Our DFT code, r²SCAN+rVV10 single point with density of states (10 atoms, 5×5×5 k-mesh, 10×10×10 k-mesh for the density of states, spin-polarised): 69 s on 16 vCPUs (Intel Xeon)."]}}